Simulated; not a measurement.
{"formula": "CoNiGe2", "space_group": "Pmc2_1", "property": "magnetic moments under pressure", "method": {"name": "r²SCAN, from cells of slightly less and more volume with the shape and atoms relaxed, at 0 K", "program": "dft", "known_error": "In our tests of r²SCAN on three strongly magnetic metals, the net moment's fall with pressure was within 12% of the measured one in two of them, but three times too small in YFe₂, and in 29 crystals whose d ln m/d ln V was 1 or more, another meta-GGA found no magnetic order in half, and typically differed by a factor of two in the rest."}, "notes": ["The remaining notes are on the crystal's structure and ground state.", "r²SCAN puts the magnetic metals Cr, Fe and Co too low in energy beside many of their compounds, so one that has been made can seem unstable, most of all where that element is among its competing phases."], "caution": "The crystal's structure or ground state is in some doubt; see the notes after the results.", "values": {"log_moment_slope_with_log_volume": null, "hydrostatic_bulk_modulus_GPa": 147}, "structure": {"cell": {"a": 3.395, "b": 5.9, "c": 5.233}, "sites": [["Co", "2a", 0, 0.049, 0], ["Ni", "2b", 0.5, 0.4442, 0.0082], ["Ge", "2a", 0, 0.326, 0.3133], ["Ge", "2b", 0.5, 0.1618, 0.6989]], "relaxed_in": "r²SCAN", "starting_structure": "a guess, made by putting other elements into another crystal's structure, and relaxing or resizing it with learned potentials"}, "ground_state": {"method": "r²SCAN", "program": "dft", "energy_above_hull_meV_per_atom": 4, "magnetic_order": "antiferromagnetic", "kind_of_order_is_decided_in_this_method": false}, "notes_on_the_results": {"notes": ["With 2% less and more volume (steps of 0.02 in ln V), and the shape and atoms relaxed, in the same magnetic order, the pressure changes by +3.09 and −2.78 GPa, which is a bulk modulus of 147 GPa. Each 1% of volume changes a by 0.38%, b by 0.37% and c by 0.25%.", "The moments are lost when squeezed, so no slope is given. From the squeezed cell to the stretched one, the integral of the spin density's size is 0.000, 0.110 and 0.162 μB per atom.", "The remaining notes are on the crystal's structure and ground state.", "The magnetic order is undecided, since the lowest states are too close to rank with confidence. DFT often gives a metal weak moments that the real one lacks, so this one's may not be real."]}, "run_times": {"this_property": ["r²SCAN relaxation in a fixed cell, 10 runs (16 atoms, 420 k-points, spin-polarised): from 44 s (1 step) to 5.4 min (2 steps) on 16 vCPUs, summing to 27 min."]}}